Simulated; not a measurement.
{"material": "Au(001) on ZrO₂(111) (baddeleyite structure)", "family": "metal films on oxides and halides", "design": {"metal": "Au(001)", "substrate": "ZrO2(111)"}, "interface": "Au(001) on ZrO₂(111) (baddeleyite structure)", "metal_structure": "fcc", "model": "A clean film on a clean face, at 0 K. It is strained to a common cell with at least six of its atoms to a layer, and never to a smaller one or a multiple of that, even where the two lattices match, so it usually meets the face at many different sites. The work of adhesion is the work to part them, or twice the metal's surface energy if that is less. The contact angle follows from it by the Young–Dupré equation.", "method": "r²SCAN+rVV10 with PAW at 450 eV, in the DFT code. The learned potential PET-MAD searched for the face's reconstruction and the film's placing, and DFT relaxed the lowest that it found, with the ceramic's lower half held and the film's outer layers rigid. There is no dipole correction. Each material's crystal and surface energy, and an insulator's band edges, were calculated once beforehand, and aren't among this design's timed runs.", "check_against_measurements": {"summary": "The work of adhesion was compared with published wetting, mostly read at second hand (Harding 1970, Ogino 1973, Li 1992, Gladkikh 2015, and others). Nearly all is of liquid drops, whose works were divided by 0.78, the median ratio of the liquids' measured tensions to the calculated surface energies. On 46 pairs, changes were 0.73 J/m² off, against 0.84 for predicting none, but changes of substrate alone were no better than predicting none, and Fe, Co and Ni on silica came out about 1 J/m² too low. So the least change is supported only for a change of metal. A single contact angle, fitted to all pairs, does better, at 0.60. Pairs that reacted in the laboratory were left out, though some are allowed here, such as Ti on MgO. The angle was not scored, and the height and the barrier are unchecked. Three pairs that were found later, on Y₂O₃ and BaTiO₃, were missed by 0.4 to 0.6 J/m², and leave those figures nearly as they are. Only 16 of the listed crystals were compared, so the rest are unchecked, as are films of Sb, Bi and compounds.", "properties": {"work of adhesion": {"bar": "missed, with an error in a change of 0.73 J/m² where at most 0.45 was allowed, and 73% of signs right where 80% were needed", "least_change_taken_as_resolved": "0.8 J/m²"}}, "failed": {"a work of adhesion's change between two substrates": "an error in a change of 0.68 J/m², against a bar of 0.45 and 0.60 for predicting no change"}}, "work_of_adhesion_J_per_m2": 0.73, "work_to_part_J_per_m2": 0.73, "work_to_part_before_sides_relax_J_per_m2": 0.82, "work_to_part_by_PET_MAD_J_per_m2": 0.25, "given_back_as_sides_relax_J_per_m2": {"film": 0.03, "ceramic": 0.07}, "contact_angle_degrees": 118, "metal_surface_energy_J_per_m2": 1.39, "ceramic_surface_energy_mean_of_both_faces_J_per_m2": 1.57, "first_layer_above_highest_ceramic_atom_angstrom": 2.02, "first_layer_to_nearest_ceramic_atom": {"Au–O": {"least_angstrom": 2.31, "mean_angstrom": 2.78, "film_atoms": 12, "film_atoms_near_the_least": 6, "near_means_within_angstrom": 0.35}, "Au–Zr": {"least_angstrom": 3.12, "mean_angstrom": 3.42, "film_atoms": 12, "film_atoms_near_the_least": 7, "near_means_within_angstrom": 0.35}}, "in_the_top_angstrom_of_a_cell_of_the_bare_face": "4 O and 1 Zr", "area_angstrom2": 98.8, "film_principal_strains": [0.014, -0.0338], "angle_as_laid_between_film_shortest_in_plane_bond_and_face_shortest_repeat_degrees": 11.4, "k_mesh": [3, 2, 1], "electron_barrier_with_HSE06_edges_eV": 1.83, "ceramic_HSE06_gap_on_its_mesh_eV": 5.23, "barrier_range_over_the_middle_atoms_eV": 0.85, "barrier_definition": "The bulk's HSE06 conduction edge, lined up on the electrostatic potential at the slab's middle atoms, less the slab's r²SCAN+rVV10 Fermi level. The range is the span of those atoms' line-ups. That span is between single sites of a thin, relaxed slab, and isn't the mean's error. In 173 test designs the innermost atoms alone moved the mean by at most about 0.25 eV.", "bulk_HSE06_and_r2SCAN_edges_seconds_on_16_CPUs": 103, "crystals": ["ZrO₂ is indexed in P21/c, with a = 5.131 Å, b = 5.232 Å, c = 5.290 Å, β = 99.2°, as DFT relaxed it."], "structure_relaxed_by_PET_MAD": {"cell_angstrom": [[4.184, 6.743, 0.0], [-10.472, 6.743, 0.0], [0.0, 0.0, 27.351]], "elements": ["O", "O", "O", "O", "O", "O", "O", "O", "Zr", "Zr", "Zr", "Zr", "Zr", "Zr", "Zr", "Zr", "O", "O", "O", "O", "O", "O", "O", "O", "O", "O", "O", "O", "O", "O", "O", "O", "Zr", "Zr", "Zr", "Zr", "Zr", "Zr", "Zr", "Zr", "O", "O", "O", "O", "O", "O", "O", "O", "O", "O", "O", "O", "O", "O", "O", "O", "Zr", "Zr", "Zr", "Zr", "Zr", "Zr", "Zr", "Zr", "O", "O", "O", "O", "O", "O", "O", "O", "Au", "Au", "Au", "Au", "Au", "Au", "Au", "Au", "Au", "Au", "Au", "Au", "Au", "Au", "Au", "Au", "Au", "Au", "Au", "Au", "Au", "Au", "Au", "Au", "Au", "Au", "Au", "Au", "Au", "Au", "Au", "Au", "Au", "Au", "Au", "Au", "Au", "Au", "Au", "Au", "Au", "Au", "Au", "Au", "Au", "Au", "Au", "Au"], "positions_angstrom": [[-7.151, 10.31, 5.5], [-4.007, 3.567, 5.5], [-1.075, 2.902, 5.769], [-4.219, 9.646, 5.769], [1.007, 5.459, 5.839], [-6.321, 5.459, 5.839], [-2.502, 6.27, 6.024], [-5.646, 13.013, 6.024], [2.987, 5.273, 6.437], [-4.341, 5.273, 6.437], [-0.751, 4.881, 6.503], [-3.895, 11.625, 6.503], [-6.126, 9.055, 6.693], [-2.982, 2.312, 6.693], [0.361, 1.599, 6.773], [-2.783, 8.342, 6.773], [-4.689, 7.441, 7.093], [2.639, 7.441, 7.093], [-8.041, 8.318, 7.156], [-0.713, 8.318, 7.156], [-5.846, 10.86, 7.619], [-2.702, 4.116, 7.619], [0.308, 3.471, 7.751], [-2.835, 10.215, 7.751], [-0.534, 5.826, 8.326], [-7.862, 5.826, 8.326], [2.45, 5.175, 8.499], [-4.878, 5.175, 8.499], [0.43, 0.945, 8.73], [-2.714, 7.689, 8.73], [-6.108, 8.602, 8.908], [1.22, 8.602, 8.908], [-8.02, 7.625, 9.282], [-0.692, 7.625, 9.282], [-4.595, 7.146, 9.359], [2.733, 7.146, 9.359], [0.571, 4.445, 9.516], [-6.757, 4.445, 9.516], [-6.462, 10.712, 9.644], [-3.313, 3.964, 9.65], [-8.327, 9.73, 9.994], [-0.999, 9.735, 9.997], [-1.294, 3.897, 10.203], [-4.437, 10.642, 10.19], [0.857, 6.399, 10.386], [-6.469, 6.4, 10.386], [-6.617, 12.523, 10.56], [-3.497, 5.766, 10.579], [-4.32, 8.121, 11.16], [-1.173, 1.379, 11.165], [-8.608, 7.5, 11.301], [-1.308, 7.507, 11.287], [-6.436, 10.045, 11.762], [-3.295, 3.257, 11.768], [0.685, 4.127, 11.818], [-2.459, 10.882, 11.818], [-1.236, 3.221, 12.185], [-4.374, 9.962, 12.148], [-8.34, 9.323, 12.193], [-1.015, 9.319, 12.206], [-3.228, 6.701, 12.397], [4.088, 6.698, 12.389], [0.327, 6.266, 12.427], [-6.994, 6.29, 12.433], [-1.527, 5.326, 12.75], [-4.657, 12.075, 12.808], [2.31, 6.113, 13.019], [-5.031, 6.125, 13.028], [0.268, 1.914, 13.127], [-2.912, 8.684, 13.13], [-7.249, 8.043, 13.409], [0.003, 7.979, 13.416], [-7.853, 14.463, 15.628], [-5.753, 17.782, 15.525], [-8.494, 17.2, 15.443], [-11.264, 16.742, 15.575], [-6.472, 20.562, 15.603], [-9.246, 19.958, 15.594], [-12.05, 19.445, 15.567], [-14.857, 18.898, 15.546], [-9.866, 22.868, 15.555], [-12.667, 22.388, 15.467], [-5.072, 14.981, 15.646], [-3.001, 18.397, 15.566], [-6.076, 13.272, 17.692], [-3.994, 16.671, 17.667], [-6.794, 16.131, 17.692], [-9.587, 15.567, 17.672], [-4.703, 19.483, 17.677], [-7.48, 18.923, 17.659], [-10.27, 18.36, 17.718], [-13.085, 17.81, 17.668], [-8.192, 21.741, 17.663], [-10.983, 21.165, 17.63], [-13.754, 20.62, 17.605], [-11.688, 23.928, 17.615], [-7.835, 14.428, 19.801], [-5.742, 17.8, 19.801], [-8.534, 17.238, 19.801], [-11.325, 16.676, 19.801], [-6.442, 20.609, 19.801], [-9.233, 20.047, 19.801], [-12.024, 19.486, 19.801], [-14.816, 18.924, 19.801], [-9.932, 22.857, 19.801], [-12.724, 22.295, 19.801], [-5.043, 14.99, 19.801], [-2.951, 18.362, 19.801], [-6.089, 13.304, 21.851], [-3.997, 16.676, 21.851], [-6.788, 16.114, 21.851], [-9.58, 15.552, 21.851], [-4.696, 19.486, 21.851], [-7.488, 18.924, 21.851], [-10.279, 18.362, 21.851], [-13.07, 17.8, 21.851], [-8.187, 21.733, 21.851], [-10.978, 21.171, 21.851], [-13.77, 20.609, 21.851], [-11.678, 23.981, 21.851]]}, "structure_relaxed_by_DFT": {"cell_angstrom": [[4.184, 6.743, 0.0], [-10.472, 6.743, 0.0], [0.0, 0.0, 27.351]], "elements": ["O", "O", "O", "O", "O", "O", "O", "O", "Zr", "Zr", "Zr", "Zr", "Zr", "Zr", "Zr", "Zr", "O", "O", "O", "O", "O", "O", "O", "O", "O", "O", "O", "O", "O", "O", "O", "O", "Zr", "Zr", "Zr", "Zr", "Zr", "Zr", "Zr", "Zr", "O", "O", "O", "O", "O", "O", "O", "O", "O", "O", "O", "O", "O", "O", "O", "O", "Zr", "Zr", "Zr", "Zr", "Zr", "Zr", "Zr", "Zr", "O", "O", "O", "O", "O", "O", "O", "O", "Au", "Au", "Au", "Au", "Au", "Au", "Au", "Au", "Au", "Au", "Au", "Au", "Au", "Au", "Au", "Au", "Au", "Au", "Au", "Au", "Au", "Au", "Au", "Au", "Au", "Au", "Au", "Au", "Au", "Au", "Au", "Au", "Au", "Au", "Au", "Au", "Au", "Au", "Au", "Au", "Au", "Au", "Au", "Au", "Au", "Au", "Au", "Au"], "positions_angstrom": [[-7.151, 10.31, 5.5], [-4.007, 3.567, 5.5], [-1.075, 2.902, 5.769], [-4.219, 9.646, 5.769], [1.007, 5.459, 5.839], [-6.321, 5.459, 5.839], [-2.502, 6.27, 6.024], [-5.646, 13.013, 6.024], [2.987, 5.273, 6.437], [-4.341, 5.273, 6.437], [-0.751, 4.881, 6.503], [-3.895, 11.625, 6.503], [-6.126, 9.055, 6.693], [-2.982, 2.312, 6.693], [0.361, 1.599, 6.773], [-2.783, 8.342, 6.773], [-4.689, 7.441, 7.093], [2.639, 7.441, 7.093], [-8.041, 8.318, 7.156], [-0.713, 8.318, 7.156], [-5.846, 10.86, 7.619], [-2.702, 4.116, 7.619], [0.308, 3.471, 7.751], [-2.835, 10.215, 7.751], [-0.534, 5.826, 8.326], [-7.862, 5.826, 8.326], [2.45, 5.175, 8.499], [-4.878, 5.175, 8.499], [0.43, 0.945, 8.73], [-2.714, 7.689, 8.73], [-6.108, 8.602, 8.908], [1.22, 8.602, 8.908], [-8.02, 7.625, 9.282], [-0.692, 7.625, 9.282], [-4.595, 7.146, 9.359], [2.733, 7.146, 9.359], [0.571, 4.445, 9.516], [-6.757, 4.445, 9.516], [-6.45, 10.712, 9.648], [-3.306, 3.961, 9.657], [-8.324, 9.73, 9.989], [-0.998, 9.739, 9.998], [-1.294, 3.891, 10.185], [-4.436, 10.637, 10.178], [0.862, 6.398, 10.374], [-6.464, 6.399, 10.376], [-6.6, 12.525, 10.541], [-3.482, 5.768, 10.559], [-4.319, 8.123, 11.143], [-1.172, 1.378, 11.151], [-8.596, 7.495, 11.281], [-1.291, 7.511, 11.278], [-6.432, 10.048, 11.747], [-3.288, 3.256, 11.759], [0.682, 4.123, 11.792], [-2.47, 10.877, 11.808], [-1.231, 3.214, 12.187], [-4.373, 9.953, 12.153], [-8.332, 9.335, 12.172], [-1.001, 9.333, 12.222], [-3.21, 6.686, 12.385], [4.105, 6.689, 12.375], [0.333, 6.256, 12.419], [-6.994, 6.282, 12.427], [-1.529, 5.32, 12.716], [-4.672, 12.077, 12.78], [2.323, 6.098, 12.975], [-5.026, 6.118, 12.986], [0.286, 1.898, 13.1], [-2.913, 8.662, 13.11], [-7.246, 8.044, 13.364], [0.022, 7.967, 13.392], [-7.862, 14.441, 15.481], [-5.74, 17.77, 15.392], [-8.498, 17.195, 15.31], [-11.271, 16.75, 15.395], [-6.493, 20.527, 15.501], [-9.257, 19.96, 15.491], [-12.034, 19.447, 15.404], [-14.84, 18.904, 15.38], [-9.854, 22.892, 15.381], [-12.634, 22.412, 15.31], [-5.08, 14.985, 15.493], [-2.986, 18.393, 15.402], [-6.073, 13.272, 17.495], [-3.99, 16.665, 17.476], [-6.801, 16.117, 17.502], [-9.595, 15.564, 17.48], [-4.698, 19.474, 17.495], [-7.487, 18.907, 17.504], [-10.285, 18.342, 17.53], [-13.089, 17.816, 17.475], [-8.198, 21.754, 17.476], [-10.988, 21.174, 17.45], [-13.754, 20.62, 17.417], [-11.685, 23.936, 17.434], [-7.842, 14.424, 19.551], [-5.75, 17.796, 19.551], [-8.541, 17.234, 19.551], [-11.333, 16.672, 19.551], [-6.449, 20.605, 19.551], [-9.241, 20.043, 19.551], [-12.032, 19.482, 19.551], [-14.823, 18.92, 19.551], [-9.94, 22.853, 19.551], [-12.731, 22.291, 19.551], [-5.051, 14.986, 19.551], [-2.959, 18.358, 19.551], [-6.097, 13.3, 21.601], [-4.005, 16.672, 21.601], [-6.796, 16.11, 21.601], [-9.587, 15.548, 21.601], [-4.704, 19.482, 21.601], [-7.495, 18.92, 21.601], [-10.287, 18.358, 21.601], [-13.078, 17.796, 21.601], [-8.194, 21.729, 21.601], [-10.986, 21.167, 21.601], [-13.777, 20.605, 21.601], [-11.685, 23.977, 21.601]]}, "run_times": ["search of a film's placings with PET-MAD (120 atoms): 96 s on 16 vCPUs (AMD EPYC).", "r²SCAN+rVV10 relaxation of a slab, 5 runs (48 to 120 atoms): 51 to 202 s each on 16 vCPUs (AMD EPYC).", "r²SCAN+rVV10 levels of a slab (120 atoms): 154 s on 16 vCPUs (Intel Xeon)."]}